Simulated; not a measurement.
{"formula": "BaGd2O4", "space_group": "Pnma", "property": "thermal expansion", "method": {"name": "the quasi-harmonic approximation to first order (Grüneisen's relation), by finite displacements in r²SCAN", "program": "The DFT code for the forces and stresses, with our own scripts for the phonons and their sums", "known_error": "In our test of r²SCAN on 31 insulators without moments, mostly simple and all bonded in three dimensions, the mean coefficient near 300 K was typically 9% from the measured one, and nine in ten were within 20%, while the seven whose axes were compared, all uniaxial, were typically 1 × 10⁻⁶/K off along an axis and 4 at worst, which a crystal that expands more may exceed."}, "notes": ["The phonons are frozen waves at 2 special wavevectors, in supercells of up to 56 atoms, with the crystal pulled and pushed by up to 0.8%.", "The modes and the stiffness are kept as at 0 K, so above 300 K a real crystal's coefficient usually rises further than these do.", "The full quasi-harmonic approximation, which lets the crystal soften as it swells and here, as a simplification, takes each frequency as a straight line in the strain, tends to overshoot in insulators.", "The middle third of the modes may mix unlike ones, so its mean frequency may be that of none of them.", "The listed modes are at the volume of 0 K, and their Grüneisen parameters are for pressure from all sides. A single mode's is less sure than a group's, above all at a low frequency.", "Left out are defects, melting and other changes of phase, and any anharmonicity beyond the modes' shift with strain.", "The spins are held in their order of 0 K at every temperature, so the change of volume as that order is lost, as in Invar, is left out too, as is their heat capacity.", "Heat's excitation of an ion's low-lying d or f levels isn't calculated, so where such levels are unequally filled the axes can be far off.", "A mean coefficient is over the directions, and at one temperature unless a range is named. The bulk moduli are Reuss's bound. Those at 0 and 300 K are the static lattice's at those temperatures' volumes, so they have only the softening that comes from swelling. The modes are grouped by frequency, and their Grüneisen parameters are weighted by heat capacity. Those, the thermal pressures and any compliances are at the volume of 0 K with zero-point motion, and the mean coefficient is the thermal pressure over three times the modulus there.", "Wavevectors q are in the reciprocal axes of the conventional cell.", "The remaining notes are on the crystal's structure and ground state.", "The gap in r²SCAN is typically 20 to 30% too narrow, by our tests.", "r²SCAN can choose the wrong magnetic order, or give one to a crystal that really has none."], "caution": "Some of these results are doubtful; see the notes after them.", "values": {"mean_linear_expansion_at_300_K_1e-6_per_K": 10.1, "expansion_by_axis_at_300_K_1e-6_per_K": {"a": 13.3, "b": 8.6, "c": 8.5}, "thermal_pressure_by_axis_at_300_K_MPa_per_K": {"a": 3.4, "b": 3.7, "c": 3.3}, "compliances_at_0_K_per_TPa": {"S11": 7.43, "S22": 5.13, "S33": 6.87, "S12": -1.38, "S13": -2.16, "S23": -1.76}, "mean_linear_expansion_by_temperature_1e-6_per_K": {"100 K": 5.8, "200 K": 8.9, "300 K": 10.1, "400 K": 10.7, "500 K": 10.9, "700 K": 11.2, "1000 K": 11.3, "1300 K": null}, "mean_linear_expansion_from_300_to_1000_K_1e-6_per_K": 11.0, "fully_quasi_harmonic_expansion_at_300_K_1e-6_per_K": 10.6, "mean_gruneisen_parameter_at_300_K": 1.55, "mean_frequency_by_third_of_the_modes_cm-1": {"lowest": 96, "middle": 234, "highest": 412}, "gruneisen_parameter_by_third_of_the_modes": {"lowest": 1.8, "middle": 1.6, "highest": 1.2}, "part_of_mean_expansion_by_third_of_the_modes_1e-6_per_K": {"lowest": 4.3, "middle": 3.6, "highest": 2.3}, "thermal_pressure_at_300_K_MPa_per_K": 3.4, "zero_point_swelling_percent_of_volume": 0.56, "volume_at_300_K_Å3_per_atom": 16.34, "density_at_300_K_g_per_cm3": 7.49, "static_bulk_modulus_GPa": 115, "bulk_modulus_at_0_K_GPa": 113, "bulk_modulus_at_300_K_GPa": 111, "heat_capacity_at_constant_pressure_at_300_K_J_per_K_mol_atoms": 22.0, "specific_heat_at_300_K_J_per_g_K": 0.298, "calculated_wavevectors": [{"at": "q = (0, 0, 1/2)", "percent_of_zone": 50.0, "modes_as_cm-1_and_gruneisen_parameter": [[34, 2.0], [34, 2.0], [35, 0.5], [35, 0.5], [57, 3.9], [57, 3.9], [65, 1.1], [65, 1.1], [67, 3.2], [67, 3.2], [72, 2.0], [72, 2.0], [77, 1.3], [77, 1.3], [79, 1.4], [79, 1.4], [81, 1.5], [81, 1.5], [87, 0.5], [87, 0.5], [95, 1.6], [95, 1.6], [113, 2.2], [113, 2.2], [122, 2.3], [122, 2.3], [135, 2.6], [135, 2.6], [152, 1.6], [152, 1.6], [160, 1.5], [160, 1.5], [167, 1.5], [167, 1.5], [177, 1.53], [177, 1.53], [190, 1.38], [190, 1.38], [220, 0.64], [220, 0.64], [234, 2.91], [234, 2.91], [244, 1.2], [244, 1.2], [247, 2.52], [247, 2.52], [259, 1.43], [259, 1.43], [267, 2.44], [267, 2.44], [285, 1.71], [285, 1.71], [291, 1.63], [291, 1.63], [304, 2.1], [304, 2.1], [312, 1.96], [312, 1.96], [328, 1.31], [328, 1.31], [340, 1.62], [340, 1.62], [349, 0.8], [349, 0.8], [362, 1.57], [362, 1.57], [363, 1.56], [363, 1.56], [383, 1.43], [383, 1.43], [395, 1.11], [395, 1.11], [438, 0.9], [438, 0.9], [451, 1.01], [451, 1.01], [511, 0.9], [511, 0.9], [523, 0.98], [523, 0.98], [552, 1.08], [552, 1.08], [561, 1.1], [561, 1.1]]}, {"at": "q = (0, 1/2, 1/2)", "percent_of_zone": 50.0, "modes_as_cm-1_and_gruneisen_parameter": [[71, 3.5], [71, 3.5], [74, 2.9], [74, 2.9], [80, 2.7], [80, 2.7], [81, 3.1], [81, 3.1], [106, 0.4], [106, 0.4], [110, 0.5], [110, 0.5], [114, 0.7], [114, 0.7], [116, 1.1], [116, 1.1], [117, 1.0], [117, 1.0], [127, 1.2], [127, 1.2], [132, 1.4], [132, 1.4], [136, 1.4], [136, 1.4], [145, 1.5], [145, 1.5], [157, 1.4], [157, 1.4], [177, 1.7], [177, 1.7], [184, 1.03], [184, 1.03], [196, 1.44], [196, 1.44], [197, 1.29], [197, 1.29], [202, 1.18], [202, 1.18], [205, 0.94], [205, 0.94], [225, 1.73], [225, 1.73], [234, 1.84], [234, 1.84], [266, 1.69], [266, 1.69], [272, 1.57], [272, 1.57], [288, 1.25], [288, 1.25], [294, 1.5], [294, 1.5], [301, 1.65], [301, 1.65], [317, 1.29], [317, 1.29], [326, 1.23], [326, 1.23], [339, 1.19], [339, 1.19], [346, 1.3], [346, 1.3], [357, 1.09], [357, 1.09], [365, 1.88], [365, 1.88], [373, 1.23], [373, 1.23], [375, 1.48], [375, 1.48], [386, 1.47], [386, 1.47], [399, 1.42], [399, 1.42], [401, 1.55], [401, 1.55], [492, 0.97], [492, 0.97], [497, 1.04], [497, 1.04], [501, 0.99], [501, 0.99], [514, 1.04], [514, 1.04]]}]}, "structure": {"cell": {"a": 10.499, "b": 3.514, "c": 12.26}, "sites": [["Ba", "4c", 0.2475, 0.25, 0.1484], ["Gd", "4c", 0.0759, 0.25, 0.3887], ["Gd", "4c", 0.0773, 0.25, 0.8898], ["O", "4c", 0.071, 0.25, 0.575], ["O", "4c", 0.2897, 0.25, 0.836], ["O", "4c", 0.3817, 0.25, 0.5187], ["O", "4c", 0.4826, 0.25, 0.2829]], "relaxed_in": "r²SCAN", "starting_structure": "a calculated one from the Materials Project"}, "ground_state": {"method": "r²SCAN", "program": "dft", "energy_above_hull_meV_per_atom": 0, "magnetic_order": "antiferromagnetic"}, "notes_on_the_results": {"notes": ["As a check, a set that samples the zone more coarsely (one special wavevector, in a supercell of 56 atoms) gives a mean coefficient of 9.5 × 10⁻⁶/K and a mean Grüneisen parameter of 1.46, both at 300 K. Along an axis the two sets' coefficients differ by up to 1.1 × 10⁻⁶/K. Both sets were chosen by the learned potential PET-OMat, which gives 13.4 × 10⁻⁶/K for the mean coefficient at 300 K, on a structure that the potential relaxed and DFT didn't.", "By 1300 K its length along an axis has changed by over 1.7%, beyond which this first-order theory isn't trusted. At face value, and if the crystal stays solid, its mean coefficient is 11.4 × 10⁻⁶/K at 1300 K, which isn't counted as a result.", "In the coarser set of wavevectors, the Grüneisen parameters of the groups of modes differ by up to 0.15, and their mean frequencies by up to 17%.", "No mode at these wavevectors has a negative Grüneisen parameter.", "In DFT the crystal has no imaginary mode at the wavevectors that were calculated for these numbers, near the volume that zero-point motion gives it. It is stable throughout the zone in the learned potential PET-OMat, on a structure that the potential relaxed and DFT didn't.", "A separate calculation of its harmonic spectrum, by frozen waves, found no imaginary mode at its own wavevectors.", "The remaining notes are on the crystal's structure and ground state.", "An estimate puts this formula's other structure higher. It rests on a stored DFT result in the DFT code's r²SCAN."]}, "run_times": {"this_property": ["The learned potential PET-OMat, relaxation, and quasi-harmonic phonons in supercells (28-atom unit cell): 6.0 min on 4 vCPUs (Intel Xeon).", "r²SCAN single point, 161 runs (spin-polarised): from 28 s (28 atoms, 60 k-points) to 3.9 min (56 atoms, 16 k-points) on 16 vCPUs, summing to 4.3 h.", "r²SCAN single point, 33 runs (28 atoms, 60 k-points, spin-polarised): 73 s to 7.1 min each on 4 vCPUs, summing to 70 min.", "Together these used 74 vCPU-hours."]}}